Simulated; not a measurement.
{"material": "amorphous La₄₆Hf₄₀Sc₁₄ oxide", "family": "amorphous high-κ oxides", "design": {"base": "La", "second": "Hf", "second_percent": 40, "third": "Sc", "third_percent": 14, "fourth": null, "fourth_percent": 0, "nitrogen": 0}, "nominal_atomic_percent": {"Hf": 14.81, "La": 17.04, "O": 62.96, "Sc": 5.19}, "method": "One cell of this glass, which learned potentials quenched from the melt and DFT then relaxed. One cell's values scatter about the glass's. Springs kept the hot anions from pairing. So fast a quench leaves more disorder than a real glass has, and the composition may really crystallise or unmix. VASP then calculated the cells in r²SCAN+rVV10 at one k-point, without spin. A cell counts as relaxed if no force is over 0.15 eV/Å. A learned potential proposes how the ions follow a strain or a field, and directions in which it slides are pinned. That can leave one cell's modulus a fifth too high. The moduli are Voigt's averages, an upper bound. Neighbours are counted within 1.32 times the cation's usual distance to its three nearest anions, and their means are over the cations. The mean bond length averages each kind of bond's median. The formation energy is from the elements' crystals and molecules, whose runs had their own cutoff and k-meshes, with no correction. The electrons' responses are plain r²SCAN's. The spectrum is of independent electrons on a finer mesh, with the empty bands raised by HSE06's shift. Tauc's line is fitted where α is 30,000 to 200,000 per cm, and no gap is given where it ends well below the cells' lowest transitions. The index is at 633 nm, from ε∞ in a finite field, with that spectrum's dispersion.", "check_against_measurements": {"summary": "Against measurements on dense films and bulk glasses of oxides and oxynitrides, this method's mean error, and its root-mean-square error in a change, were: density 1% low and 5% (45 cases); Young's modulus 18% low and 21% (29 cases); index 1% high and 3% (34 cases); dielectric constant κ 3% low and 37% (76 cases); Tauc gap 13% low and 23% (31 cases, and 1 with no value). Over amorphous materials of all sorts, they were 1% high and 2% for 50 bond lengths, and 1% high and 13% for 53 coordination numbers. No formation energy or thermal conductivity was compared.", "properties": {"density": {"bar": "met", "least_change_taken_as_resolved": "12%"}, "Young's modulus": {"bar": "missed, with an error in a change of 21% (23% among films), against a bar of 11% and 64% for predicting no change", "least_change_taken_as_resolved": "26%"}, "refractive index": {"bar": "missed, with an error in a change of 4.1% among films, against a bar of 3.5% and 19% for predicting no change", "least_change_taken_as_resolved": "7%"}, "dielectric constant κ": {"bar": "missed, with an error in a change of 37% (45% among films), against a bar of 15% and 90% for predicting no change", "least_change_taken_as_resolved": "57%"}, "Tauc gap": {"bar": "missed, with an error in a change of 23%, against a bar of 9% and 39% for predicting no change", "least_change_taken_as_resolved": "26%"}, "mean bond length": {"bar": "missed, with an error in a change of 2.7% among films, against a bar of 2% and 22% for predicting no change", "least_change_taken_as_resolved": "4%"}, "mean coordination number": {"bar": "missed, with an error in a change of 13% (15% among films), against a bar of 10% and 69% for predicting no change", "least_change_taken_as_resolved": "17%"}}}, "known_limit": "In the comparison with measurements, five of nine films with much La or Zr had a calculated κ of 1.6 to 1.8 times the measured one, though two of LaLuO₃ had a third too little. So a rise in κ that comes from adding either may not be real.", "atoms_in_the_cell": {"Hf": 15, "La": 17, "O": 63, "Sc": 5}, "density_g_per_cm3": 7.022, "youngs_modulus_gpa": 94.949, "mean_coordination": 6.405, "mean_bond_length_angstrom": 2.291, "formation_energy_ev_per_atom": -3.751, "static_dielectric_constant": 19.262, "refractive_index": 2.041, "tauc_gap_ev": 5.46, "bulk_modulus_gpa": 80.852, "shear_modulus_gpa": 36.399, "electronic_dielectric_constant": 4.039, "hse06_gap_between_levels_at_gamma_ev": 5.09, "failures": [], "structure_from_the_learned_potential": {"cubic_cell_side_angstrom": 11.413, "positions_angstrom": {"Hf": [[4.41, 6.449, 11.159], [2.397, 10.151, 3.729], [5.487, 0.89, 5.21], [7.222, 7.754, 0.81], [1.636, 7.275, 9.058], [10.281, 1.001, 9.025], [2.194, 1.476, 9.461], [6.529, 7.897, 8.76], [2.719, 1.188, 1.312], [11.4, 0.956, 2.946], [1.742, 6.385, 1.352], [10.568, 8.777, 3.086], [7.299, 5.175, 2.493], [9.184, 6.373, 8.491], [4.127, 3.38, 10.899]], "La": [[1.672, 7.038, 5.407], [4.191, 5.303, 7.505], [7.6, 4.081, 10.646], [4.407, 9.883, 0.278], [8.764, 11.163, 0.473], [8.196, 2.317, 3.718], [6.215, 0.534, 9.138], [3.839, 3.726, 3.614], [2.105, 1.544, 5.782], [11.283, 3.998, 7.446], [11.1, 4.635, 3.593], [10.341, 7.095, 11.391], [4.375, 9.59, 6.707], [4.794, 7.186, 3.342], [9.053, 11.214, 6.04], [11.292, 3.217, 0.116], [8.5, 7.01, 5.203]], "O": [[3.632, 5.805, 5.459], [2.276, 0.279, 7.797], [5.143, 0.364, 7.144], [7.362, 3.387, 1.54], [9.031, 9.3, 4.415], [10.501, 6.925, 4.056], [0.822, 3.619, 5.441], [6.46, 11.186, 11.389], [8.347, 5.982, 0.838], [8.752, 8.82, 1.645], [3.407, 7.636, 1.165], [10.705, 10.616, 2.164], [10.329, 9.675, 10.869], [9.922, 0.943, 4.363], [5.672, 9.697, 8.743], [0.387, 8.035, 1.521], [8.537, 11.196, 9.179], [1.939, 2.018, 3.008], [5.847, 6.203, 1.244], [4.134, 2.545, 5.55], [3.398, 8.583, 4.57], [0.59, 0.127, 9.871], [0.838, 8.929, 4.153], [2.172, 2.648, 11.254], [3.407, 0.456, 10.724], [10.809, 7.641, 8.909], [5.277, 4.884, 10.223], [1.691, 9.137, 10.092], [7.247, 7.211, 3.298], [6.234, 10.298, 4.864], [8.261, 8.006, 10.263], [8.302, 8.216, 7.655], [5.915, 2.368, 10.74], [5.942, 8.96, 1.924], [5.453, 7.391, 7.164], [0.438, 2.559, 9.168], [10.652, 10.53, 7.818], [3.205, 5.037, 0.566], [0.619, 0.932, 0.93], [3.5, 2.954, 8.963], [2.021, 8.613, 7.374], [7.284, 5.864, 8.792], [9.4, 1.965, 10.601], [10.438, 2.678, 2.383], [5.688, 5.002, 3.639], [9.936, 1.893, 7.346], [1.637, 5.797, 7.623], [7.624, 0.226, 2.438], [5.814, 1.986, 3.505], [9.827, 4.989, 9.784], [4.237, 2.644, 1.401], [8.667, 4.757, 3.909], [2.198, 10.454, 1.719], [1.132, 6.368, 10.746], [2.016, 5.781, 3.236], [7.401, 1.358, 5.71], [0.007, 5.209, 1.372], [3.603, 6.859, 9.319], [1.024, 0.031, 4.45], [9.696, 5.625, 6.775], [4.412, 0.134, 1.9], [3.604, 11.262, 4.933], [5.76, 7.956, 10.739]], "Sc": [[0.669, 10.274, 0.233], [1.146, 10.154, 8.387], [9.479, 9.345, 9.063], [7.295, 9.793, 3.253], [5.916, 1.374, 1.492]]}}, "structure_relaxed_by_dft": {"cubic_cell_side_angstrom": 11.404, "positions_angstrom": {"Hf": [[4.422, 6.442, 11.149], [2.43, 10.164, 3.714], [5.471, 0.935, 5.257], [7.221, 7.764, 0.799], [1.63, 7.252, 9.045], [10.296, 0.984, 8.999], [2.199, 1.481, 9.445], [6.524, 7.879, 8.741], [2.7, 1.192, 1.304], [11.372, 0.958, 2.947], [1.751, 6.395, 1.332], [10.575, 8.776, 3.08], [7.291, 5.186, 2.491], [9.178, 6.35, 8.504], [4.115, 3.381, 10.891]], "La": [[1.678, 7.031, 5.392], [4.145, 5.248, 7.5], [7.588, 4.074, 10.66], [4.398, 9.875, 0.273], [8.776, 11.18, 0.479], [8.173, 2.321, 3.737], [6.225, 0.533, 9.139], [3.78, 3.733, 3.623], [2.086, 1.541, 5.786], [11.269, 3.978, 7.42], [11.083, 4.628, 3.577], [10.33, 7.094, 11.39], [4.364, 9.591, 6.719], [4.773, 7.167, 3.335], [8.996, 11.194, 6.059], [11.263, 3.219, 0.1], [8.514, 7.008, 5.206]], "O": [[3.636, 5.787, 5.43], [2.261, 0.274, 7.785], [5.102, 0.382, 7.179], [7.345, 3.384, 1.554], [9.042, 9.294, 4.416], [10.527, 6.927, 4.066], [0.842, 3.623, 5.412], [6.457, 11.18, 11.399], [8.342, 5.982, 0.843], [8.785, 8.779, 1.652], [3.415, 7.644, 1.156], [10.686, 10.613, 2.16], [10.313, 9.684, 10.839], [9.896, 0.92, 4.366], [5.672, 9.686, 8.744], [0.401, 8.05, 1.497], [8.531, 11.181, 9.106], [1.91, 2.026, 2.998], [5.857, 6.215, 1.226], [4.121, 2.577, 5.59], [3.425, 8.597, 4.565], [0.609, 0.122, 9.865], [0.869, 8.94, 4.123], [2.154, 2.648, 11.235], [3.395, 0.465, 10.724], [10.806, 7.625, 8.914], [5.277, 4.876, 10.212], [1.7, 9.12, 10.098], [7.232, 7.203, 3.313], [6.286, 10.346, 4.908], [8.259, 7.989, 10.247], [8.311, 8.181, 7.634], [5.9, 2.361, 10.731], [5.962, 8.97, 1.921], [5.453, 7.383, 7.149], [0.433, 2.539, 9.146], [10.655, 10.515, 7.808], [3.205, 5.034, 0.568], [0.601, 0.933, 0.922], [3.483, 2.987, 8.938], [2.034, 8.59, 7.373], [7.274, 5.851, 8.802], [9.38, 1.941, 10.577], [10.401, 2.668, 2.372], [5.64, 4.989, 3.571], [10.006, 1.859, 7.299], [1.627, 5.772, 7.611], [7.631, 0.233, 2.446], [5.8, 1.967, 3.518], [9.819, 4.956, 9.793], [4.22, 2.633, 1.399], [8.646, 4.751, 3.921], [2.189, 10.454, 1.713], [1.132, 6.349, 10.738], [2.04, 5.788, 3.217], [7.378, 1.415, 5.78], [0.015, 5.213, 1.375], [3.59, 6.83, 9.319], [1.037, 0.036, 4.431], [9.697, 5.603, 6.783], [4.39, 0.127, 1.925], [3.619, 11.282, 4.924], [5.754, 7.952, 10.719]], "Sc": [[0.677, 10.246, 0.225], [1.149, 10.134, 8.385], [9.467, 9.326, 9.044], [7.293, 9.799, 3.273], [5.908, 1.366, 1.503]]}}, "run_times": ["melt and quench on the learned potential PET-MAD-S 1.6 (with VASP's single points, to correct its pressure), 6 runs (97 to 100 atoms): 4,111 to 6,895 s each on 4 vCPUs (Intel Xeon).", "r²SCAN+rVV10 relaxation in VASP, 6 runs (97 to 100 atoms): 501 to 3,498 s each on 16 vCPUs (AMD EPYC, Intel Xeon).", "r²SCAN response to a field in VASP, 4 runs (97 to 100 atoms): 3,289 to 3,786 s each on 16 vCPUs (AMD EPYC).", "r²SCAN+rVV10 force constants in VASP, 4 runs (97 to 100 atoms): 905 to 1,857 s each on 16 vCPUs (AMD EPYC, Intel Xeon).", "r²SCAN+rVV10 elastic constants in VASP, 6 runs (97 to 100 atoms): 1,576 to 3,938 s each on 16 vCPUs (AMD EPYC).", "HSE06 levels in VASP, 4 runs (97 to 100 atoms): 358 to 601 s each on 16 vCPUs (AMD EPYC, Intel Xeon).", "r²SCAN optical spectrum in VASP, 4 runs (97 to 100 atoms): 783 to 1,439 s each on 16 vCPUs (AMD EPYC, Intel Xeon)."]}